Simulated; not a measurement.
{"formula": "Rb2Tl3Br5", "space_group": "C2/m", "property": "relaxed structure and formation energy", "method": {"name": "r²SCAN+rVV10", "program": "our DFT code"}, "notes": ["A learned potential took the relaxation's first steps, and DFT finished it. No distortion of lower symmetry was looked for, except any that an order of spins or orbitals brings, so the crystal may be unstable against one.", "The values with spin–orbit coupling rest on a further run, with no atom moved. All the others leave it out. In our tests on six compounds, our DFT code and VASP differed by 0.01 eV per atom on average in the coupling's effect on the formation energy.", "The hull is built from a list of measured and predicted phases of these elements, in the same method. Most of those were relaxed by a learned potential and then loosely by DFT, which in a few left the potential's cell as it was.", "Without spin–orbit coupling, which lowers free atoms of Tl, Pb, Bi and Po, the cohesive energy is too high.", "A label such as Tl1 counts that element's sites, in the structure's order.", "The formation energy is relative to bcc Rb, hcp Tl and solid Br₂.", "Our list of phases has no other structure of this formula, so none was compared.", "Without spin–orbit coupling, the gap in r²SCAN+rVV10 of a halide of Tl or Pb is typically about 10% too narrow.", "With spin–orbit coupling a gap in r²SCAN+rVV10 is usually too narrow, so it needn't be nearer the real one than the gap without."], "values": {"formation_energy_eV_per_atom": -1.315, "energy_above_hull_meV_per_atom": 51, "cohesive_energy_eV_per_atom": 2.93, "band_gap_eV": 2.8, "gap_is_direct": false, "least_direct_gap_eV": 2.93, "density_g_per_cm3": 5.25, "volume_Å3_per_atom": 37.43, "magnetic_order": "none", "formation_energy_with_spin_orbit_eV_per_atom": -1.265, "band_gap_with_spin_orbit_eV": 2.64, "least_direct_gap_with_spin_orbit_eV": 2.77, "dimensions_of_bonding": 3, "is_polar": false, "nearest_neighbours_Å": {"Tl–Br": 3.18, "Rb–Br": 3.47}, "neighbours": {"Rb": "7 Br (1 at 3.47, 4 at 3.48 and 2 at 3.53 Å)", "Tl1": "6 Br (2 at 3.30 and 4 at 3.34 Å) [TlBr₆ octahedron, angles 83 to 97°]", "Tl2": "5 Br at 3.18 to 3.27 Å", "Br1": "2 Tl at 3.18 Å (180° apart) and 4 Rb at 3.53 Å", "Br2": "4 Tl (2 at 3.21, 1 at 3.27 and 1 at 3.30 Å) and 2 Rb at 3.48 Å", "Br3": "3 Tl (1 at 3.26 and 2 at 3.34 Å) and 3 Rb (1 at 3.47 and 2 at 3.48 Å)"}, "lowest_mixture_of_other_formulas": [{"formula": "TlBr", "space_group": "Pm-3m", "share_of_atoms": 0.6, "formation_energy_eV_per_atom": -0.954, "structure_is_from": "the Materials Project"}, {"formula": "RbBr", "space_group": "Pm-3m", "share_of_atoms": 0.4, "formation_energy_eV_per_atom": -1.985, "structure_is_from": "the Materials Project"}], "energy_above_that_mixture_meV_per_atom": 51}, "structure": {"cell": {"a": 17.311, "b": 4.462, "c": 12.097, "beta": 126.74}, "sites": [["Rb", "4i", 0.1652, 0, 0.7649], ["Tl", "2a", 0, 0, 0], ["Tl", "4i", 0.3885, 0, 0.634], ["Br", "2d", 0, 0.5, 0.5], ["Br", "4i", 0.2133, 0, 0.3025], ["Br", "4i", 0.3947, 0, 0.0761]], "relaxed_in": "r²SCAN+rVV10", "before_relaxation": {"source": "a calculated one from the Alexandria database", "space_group": "C2/m", "cell": {"a": 17.314, "b": 4.723, "c": 12.381, "beta": 125.86}, "sites": [["Rb", "4i", 0.1688, 0, 0.7677], ["Tl", "2a", 0, 0, 0], ["Tl", "4i", 0.3869, 0, 0.631], ["Br", "2d", 0, 0.5, 0.5], ["Br", "4i", 0.2087, 0, 0.3013], ["Br", "4i", 0.3995, 0, 0.0835]]}}, "notes_on_the_results": {"notes": ["Through its 6 Br, Tl1 shares edges with 6 Tl, and corners with 2 Tl (Tl–Br–Tl 164°). Through its 5 Br, Tl2 shares edges with 4 Tl, and corners with 4 Tl (Tl–Br–Tl 88 to 180°). That count leaves out Rb.", "The RbBr in the mixture lies 3 meV per atom below its usual form, which is in space group Fm-3m (COD 9009737).", "The relaxed crystal is itself among the listed phases, one from Alexandria.", "No moments survive from a start with parallel spins.", "The band gap is indirect, from a point near k = (0, 0.24, 0.5) to the zone-boundary point k = (0.5, 0.5, 0). The least direct gap lies at the zone-boundary point k = (0.5, 0.5, 0). Here k is in the reciprocal axes of the conventional cell."], "on_the_method": {"known_error": "On compounds with a large volume per atom in our tests, it missed measured formation enthalpies by 0.06 eV per atom and volumes by 1.7% on average. Its competing phases and elements may have used any of our builds. Put on one zero, their energies agreed within 0.13 meV per atom in nine of ten, but about one magnetic run in fifty ended in another state."}}, "run_times": {"relaxation_and_ground_state": ["The learned potential PET-MAD, first guess at the structure, which DFT may not use (10 atoms): 9 s on 4 vCPUs (AMD EPYC).", "Our DFT code, r²SCAN+rVV10 single point, 2 runs (10 atoms, 24 k-points): 12 s and 23 s (spin-polarised) on 4 vCPUs (Intel Xeon).", "Our DFT code, r²SCAN+rVV10 relaxation, 2 runs (10 atoms): 13 s (120 k-points, 2 steps) and 21 s (24 k-points, 7 steps) on 16 vCPUs (Intel Xeon).", "Our DFT code, r²SCAN+rVV10 single point with band energies, 2 runs (10 atoms, 30 k-points): 8 s (bands at 65 k-points) and 14 s (bands at 53 k-points) on 16 vCPUs (Intel Xeon).", "Our DFT code, r²SCAN+rVV10+SOC single point with band energies, 2 runs (10 atoms, 24 k-points): 11 s (bands at 13 k-points) and 26 s (with a search for the band edges over many further k-points) on 16 vCPUs (Intel Xeon).", "Together these used 28 vCPU-minutes."]}}